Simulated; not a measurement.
{"formula": "Tl2BiP2S7", "space_group": "C2/c", "property": "band gap under pressure", "method": {"name": "r²SCAN+rVV10, from cells of slightly less and more volume with the shape and atoms relaxed, at 0 K", "program": "dft", "known_error": "In our tests of r²SCAN on nine mostly stiff crystals without moments, the gap's dE/d ln V was on average 1.0 eV from the measured one and its dE/dP 7 meV per GPa, though a soft crystal's error per GPa can be many times that."}, "notes": ["The slopes leave out spin–orbit coupling, which can change them.", "The remaining notes are on the crystal's structure and ground state.", "Without spin–orbit coupling, the gap in r²SCAN+rVV10 of a compound of Pb, Bi or Po can be far wider than the real one, as it is in PbTe and Bi₂Te₃.", "With spin–orbit coupling a gap in r²SCAN+rVV10 is usually too narrow, so it needn't be nearer the real one than the gap without."], "caution": "Some of these results are doubtful; see the notes after them.", "structure": {"cell": {"a": 23.042, "b": 6.69, "c": 18.422, "beta": 121.01}, "sites": [["Tl", "8f", 0.0095, 0.0288, 0.3831], ["Tl", "8f", 0.1799, 0.4966, 0.5258], ["Bi", "8f", 0.1616, 0.4525, 0.7452], ["P", "8f", 0.049, 0.4773, 0.811], ["P", "8f", 0.163, 0.0065, 0.1351], ["S", "8f", 0.0256, 0.48, 0.9006], ["S", "8f", 0.098, 0.2237, 0.8095], ["S", "8f", 0.0986, 0.2301, 0.5842], ["S", "8f", 0.1013, 0.2804, 0.308], ["S", "8f", 0.1051, 0.257, 0.1005], ["S", "8f", 0.218, 0.032, 0.765], ["S", "8f", 0.2288, 0.0124, 0.0911]], "relaxed_in": "r²SCAN+rVV10", "starting_structure": "a measured one from the Crystallography Open Database"}, "values": {"gap_slope_with_pressure_meV_per_GPa": -73.2, "gap_slope_with_log_volume_eV": 1.54, "least_direct_gap_slope_with_log_volume_eV": null, "hydrostatic_bulk_modulus_GPa": 21.0}, "ground_state": {"method": "r²SCAN+rVV10", "program": "dft", "energy_above_hull_meV_per_atom": 0, "band_gap_eV": 2.29, "band_gap_with_spin_orbit_eV": 1.77, "magnetic_order": "none"}, "notes_on_the_results": {"notes": ["With 2% less and more volume (steps of 0.02 in ln V), and the shape and atoms relaxed, the pressure changes by +0.45 and −0.39 GPa, which is a bulk modulus of 21.0 GPa. Each 1% of volume changes a by 0.26%, b by 0.20% and c by 0.47%, and the angles too.", "The r²SCAN+rVV10 gap changes by −31 meV when squeezed and by +30 meV when stretched, so dE/d ln V is 1.54 eV and dE/dP is −73.2 meV per GPa.", "The least direct gap changes by −42 meV when squeezed and by +22 meV when stretched. Those make no single slope. The squeezed side alone gives a dE/d ln V of 2.10 eV and the stretched side 1.12, and neither counts as a result.", "The remaining notes are on the crystal's structure and ground state.", "The ground state's band edges weren't searched for again with spin–orbit coupling, so its gap with that may be too wide."]}, "run_times": {"this_property": ["r²SCAN+rVV10 relaxation in a fixed cell, 9 runs (48 atoms, 36 k-points): from 30 s (3 steps) to 2.7 min (5 steps) on 16 vCPUs, summing to 11 min.", "r²SCAN+rVV10 single point with band energies, 3 runs (48 atoms, 10 k-points): from 23 s to 50 s (both of those: bands at 26 k-points) on 16 vCPUs, summing to 97 s.", "Together these used 3.3 vCPU-hours."]}}